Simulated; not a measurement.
{"formula": "C12H10Br2O6", "space_group": "P2_1/c", "property": "spin–orbit splittings at the band edges", "method": {"name": "r²SCAN with spin–orbit coupling", "program": "dft", "known_error": "In our tests on 11 semiconductors with no atom heavier than tellurium, r²SCAN's split-off energies were typically 5% under the measured ones (in Carrier and Wei, arXiv:cond-mat/0403409), while its gaps are usually too narrow, and its spin splittings have had only one test against measurement (Sakano et al., arXiv:1205.3005)."}, "notes": ["The bands, and so the gap, were made self-consistent with spin–orbit coupling, with no atom moved.", "The crystal has an inversion, which with time reversal keeps every level twofold, so no band's spins are split."], "caution": "The crystal's structure or ground state is in some doubt; see the notes after the results.", "structure": {"cell": {"a": 10.054, "b": 4.926, "c": 15.25, "beta": 116.3}, "sites": [["C", "4e", 0.0332, 0.207, 0.1491], ["C", "4e", 0.141, 0.0813, 0.6493], ["C", "4e", 0.2292, 0.6727, 0.4161], ["C", "4e", 0.3696, 0.6655, 0.9638], ["C", "4e", 0.4059, 0.5035, 0.8959], ["C", "4e", 0.4596, 0.6705, 0.06], ["H", "4e", 0.0347, 0.0226, 0.1098], ["H", "4e", 0.0511, 0.1523, 0.2229], ["H", "4e", 0.1222, 0.0315, 0.5749], ["H", "4e", 0.1319, 0.603, 0.1859], ["H", "4e", 0.2537, 0.1571, 0.6897], ["O", "4e", 0.1144, 0.6715, 0.9012], ["O", "4e", 0.2254, 0.064, 0.8942], ["O", "4e", 0.3314, 0.5246, 0.808], ["Br", "4e", 0.4191, 0.6193, 0.6473]], "relaxed_in": "r²SCAN+rVV10", "starting_structure": "a measured one from the Crystallography Open Database"}, "values": {"r²SCAN_gap_without_the_coupling_eV": 1.83, "r²SCAN_gap_with_the_coupling_eV": 1.83, "valence_top_at": "Γ", "conduction_bottom_at": "Γ", "valence_spin_splitting_meV": 0, "valence_spin_splitting_coefficient_α_eV_Å": 0, "conduction_spin_splitting_meV": 0, "conduction_spin_splitting_coefficient_α_eV_Å": 0}, "ground_state": {"method": "r²SCAN+rVV10", "program": "dft", "energy_above_hull_meV_per_atom": 297, "magnetic_order": "none"}, "notes_on_the_results": {"notes": ["Without the coupling, neither edge is a threefold level that lies clear of the other bands, so no split-off energy is given.", "The remaining notes are on the crystal's structure and ground state.", "In our tests on crystals of molecules, so narrow a gap in r²SCAN+rVV10 was typically 25 to 40% narrower than HSE06's, which may itself be too narrow."]}, "run_times": {"this_property": ["r²SCAN single point, 2 runs (60 atoms): 9 s (18 k-points) and 26 s (60 k-points) on 16 vCPUs.", "r²SCAN single point with band energies, 2 runs (60 atoms, 18 k-points): 7 s (bands at 5 k-points) and 34 s (bands at 61 k-points) on 16 vCPUs.", "r²SCAN+SOC single point with band energies (60 atoms, 18 k-points, with a search for the band edges over many further k-points): 18 s on 16 vCPUs (AMD EPYC).", "Together these used 25 vCPU-minutes."]}}